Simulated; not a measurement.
{"formula": "SrPdRhO6", "space_group": "P312", "property": "refractive index and optical absorption", "method": {"name": "r²SCAN by independent particles, moved to HSE06's gap, without excitons, local fields, phonons or spin–orbit coupling", "program": "dft", "known_error": "We have no test on magnets, and in our tests on 54 other crystals with direct gaps over 1.2 eV, it missed the refractive index measured below the gap by 3% on average."}, "notes": ["The onsets share the error of HSE06's gap. In our one test on a magnet of a 4d or 5d metal HSE06's gap was about 2 eV wider than the measured one, and in 44 magnetic insulators of 3d metals it missed by 0.7 eV on average.", "The remaining notes are on the crystal's structure and ground state.", "r²SCAN can choose the wrong magnetic order, or give one to a crystal that really has none."], "caution": "Some of these results are doubtful; see the notes after them.", "values": {"refractive_index_at_long_wavelengths": 3.07, "electronic_permittivity": 9.4, "refractive_index_at_589_nm": 1.38, "refractive_index_at_589_nm_by_polarisation": {"across c": 1.13, "along c": 1.76}, "birefringence_at_long_wavelengths": 0.536, "birefringence_at_589_nm": 0.63, "abbe_number": null, "onset_of_direct_absorption_at_1_per_μm_eV": 1.28, "onset_above_band_gap_eV": 0.23, "onset_of_direct_absorption_at_10_per_μm_eV": 1.44, "direct_absorption_at_589_nm_per_μm": 18, "efficiency_of_an_ideal_solar_cell_0.5_μm_thick_by_direct_absorption_percent": 25.1}, "structure": {"cell": {"a": 5.173, "c": 5.366}, "sites": [["Sr", "1a", 0, 0, 0], ["Pd", "1d", "1/3", "2/3", 0.5], ["Rh", "1f", "2/3", "1/3", 0.5], ["O", "6l", 0.3755, 0.0073, 0.6998]], "relaxed_in": "r²SCAN", "starting_structure": "a calculated one from the Alexandria database"}, "ground_state": {"method": "r²SCAN", "program": "dft", "energy_above_hull_meV_per_atom": 72, "magnetic_order": "antiferromagnetic"}, "notes_on_the_results": {"notes": ["Every transition is moved up by 0.80 eV, which makes the least direct gap 1.26 eV, as in HSE06. The band gap in HSE06 is 1.05 eV, and without phonons nothing is absorbed between the two.", "The transition across r²SCAN's least direct gap is forbidden or nearly so: its Kane energy 2|p|²/m is under 0.01 eV. No transition at that point up to 3.0 eV higher has a mean Kane energy of 1 eV.", "Some polarisation reaches 1 per μm at 1.26 eV, and at 1.36 eV all of them do, a spread of 0.11 eV. By axis, it is first reached at 1.36 eV across c and 1.26 eV along c.", "Up to 8 eV, the mean ε₂, smoothed by 0.1 eV, has 5 peaks, of which the lowest in energy and the most prominent are 17 at 1.8 eV, 4.6 at 3.6 eV, 7.3 at 5.1 eV and 13 at 6.3 eV.", "Light of 589 nm lies above the direct gap, so the index there is the real part of a complex one, which we haven't tested and which can change fast with the wavelength. The mean index doesn't rise from 656 nm to 486, where it is 2.73 and 2.62, so it has no Abbe number.", "Sunlight (AM1.5G) offers 45.7 mA/cm² above the band gap of 1.05 eV, of which a film 500 nm thick on a mirror, with no reflection at its front, absorbs 36.2 by direct transitions. With only the radiative loss of a perfect absorber with that gap, a film's efficiency would be 25.1%. That is as uncertain as the absorption near the edge.", "The shift exceeds the gap that it corrects, so the strength of the absorption near the edge is uncertain. Where that absorption is strong, the index is uncertain too, even at long wavelengths. In a magnet one shift for all transitions is crude, and those within an ion's own shell, which colour many such crystals, are missing.", "HSE06 can hold up moments and open a false gap in a compound of a 4d or 5d metal that is really a metal, as many ruthenates and molybdates are.", "The remaining notes are on the crystal's structure and ground state.", "Without a U, the gap in r²SCAN of a compound with moments on an open d shell can be several times too narrow.", "The ground state leaves out spin–orbit coupling, which is strong on Rh, and can change or remove the moments, and with them the order and any gap."]}, "run_times": {"this_property": ["HSE06 single point with band energies (18 atoms, 32 k-points, bands at 4 k-points, spin-polarised): 2.8 min on 16 vCPUs (Intel Xeon).", "r²SCAN single point with independent-particle optics (18 atoms, 500 k-points, 165 bands, k·p interpolation between the k-points, spin-polarised): 3.6 min on 16 vCPUs (Intel Xeon).", "r²SCAN single point with independent-particle optics (18 atoms, 500 k-points, 1 k-point for the optics, 52 empty bands, spin-polarised): 53 s on 16 vCPUs (Intel Xeon).", "Together these used 1.9 vCPU-hours."]}}